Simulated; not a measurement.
{"material": "amorphous SiO₂/largely crystalline HfO₂ with an oxide layer of 50% Mo and 50% P", "family": "dipole layers between amorphous silica and largely crystalline hafnia", "design": {"dopant": "Mo", "codopant": "P", "share": 50}, "added_cations_1e14_per_cm2": {"Mo": 3.63, "P": 3.63}, "method": "Learned potentials made this structure. NEP89 quenched the two films, and PET-MAD relaxed them, and then, with every mass set to 25 u, melted the middle of the stack at 5000 K, held it at 3200 K for 4.5 ps, cooled it to 1400 K in 9 ps and then to 100 K, and relaxed it. r²SCAN at 500 eV (PAW, Γ point, dipole correction) then relaxed it for up to 12 steps, towards 0.12 eV/Å. Atoms tagged 0 stayed where the potentials put them, and those tagged 2 moved as one body. The undoped stacks' and crystalline oxides' values were calculated beforehand in the DFT code, with the same PAW files. A threshold shift is the vacuum step of a blank, which is the same stack with a layer of HfO₂, less this stack's. In trials with P alone, no chain of bonds joined the silica to the hafnia in 3 of 16 cells. The shift of such a cell is that of two separate faces with the oxide between them, and not of a bonded gate stack.", "check_against_measurements": "This method missed its check: for six elements, differences between mean shifts were 0.32 V off, where 0.25 was allowed and predicting no change gives 0.44. That supports a large change's direction, and not its size. The other quantities are unchecked. No measured shift was compared for Mo. No measured shift was compared for P.", "limits": "There is no silicon channel, gate metal or fixed charge, and the layer was put at the interface by hand. The potentials have no explicit long-range electrostatics. PET-MAD's energies favour large dipoles more than r²SCAN's do, so it probably exaggerates differences between layers. The slab's free faces can set its gap. The melt's height is fixed by an assumed volume for each oxide, which the added thickness mostly repeats.", "note": "This is one small glass. Its step scatters from glass to glass by 0.6 to 1.2 V, depending on the layer, so only the mean of many is a prediction. A state's shares are as the DFT code divides it among the atoms, and another division would give other shares.", "zero_of_the_shifts": "The blank only adds HfO₂ to HfO₂, which should shift nothing, yet its vacuum step lies 0.26 ± 0.05 V from that of the stack with no layer, for an unknown cause. So the zero of these shifts is unsure by about that much, and those from the blank were mostly more negative than the measured ones.", "threshold_shift_of_all_cells_V": {"mean": -0.335, "standard_error": 0.084, "cells": 124, "mean_from_the_stack_with_no_layer": -0.061}, "r2SCAN": {"vacuum_step_hafnia_less_silica_eV": 0.208, "slab_gap_eV": 1.227, "highest_filled_state_shares": {"O": 0.95, "Si": 0.0, "Hf": 0.05, "P": 0.0, "Mo": 0.0}, "lowest_empty_state_shares": {"O": 0.38, "Si": 0.0, "Hf": 0.02, "P": 0.01, "Mo": 0.59}, "threshold_shift_V": -1.574, "largest_force_left_eV_per_angstrom": 0.122, "dopants": {"Mo": {"effective_coordination_number": 4.01, "oxygen_bond_angstrom": 1.785, "share_of_its_oxygens_on_Si": 0.22, "share_of_its_oxygens_on_Hf": 0.39}, "P": {"effective_coordination_number": 3.79, "oxygen_bond_angstrom": 1.537, "share_of_its_oxygens_on_Si": 0.27, "share_of_its_oxygens_on_Hf": 0.27}}, "Si_O_Si_bridges": 44, "oxygens_on_one_Si": 8, "O_O_bonds": 0}, "structure_from_the_learned_potentials": {"cell_angstrom": [10.5, 10.5, 31.0], "elements": "O O O O O Si Si O Si Si Si Si O O O O O O Si O O O Si O Si Si O Si Si O O O O O O Si O O O O Si O O O O Si Si Si O O O Si Si Si O O O O O O O Si O O O Si O O Si Si O O Hf O O O Hf Hf O O O O Hf O O Hf O O Hf O Hf O O O Hf O O O O O Hf Hf O O O O O O O Hf O O O O O O O Hf Hf Hf Hf O O O O O Hf O O Hf Hf O O Hf Hf O O Hf Hf O Hf Hf O O P Mo O Mo O Mo O O P O O O Mo P O O O O O O O O O O O O P O O O", "tags": "000111011101001011000011101100111010001100010100101011000010011110001111122112112121112111222211122221122222211211121122211122222212112112111221111111111111111111111111111111", "positions_angstrom": [[0.65, 7.372, 8.893], [7.923, 1.244, 9.122], [8.606, 9.774, 6.109], [2.187, 0.936, 11.744], [3.595, 10.264, 9.962], [7.165, 7.492, 10.086], [7.054, 9.508, 6.552], [7.42, 8.975, 12.776], [8.097, 2.826, 9.498], [6.838, 7.411, 12.936], [3.577, 5.791, 7.484], [4.947, 9.717, 10.681], [9.646, 9.429, 8.417], [1.666, 3.479, 5.557], [8.673, 8.071, 10.272], [0.365, 2.667, 7.655], [0.238, 2.505, 12.48], [2.632, 2.998, 13.369], [6.63, 6.561, 7.287], [2.725, 1.775, 7.179], [2.504, 6.864, 6.885], [7.392, 6.573, 8.732], [3.92, 3.787, 12.807], [1.097, 4.396, 10.761], [8.188, 4.791, 13.674], [6.426, 0.661, 8.859], [5.847, 0.512, 10.331], [10.309, 3.792, 11.591], [10.016, 9.482, 6.849], [9.395, 3.806, 5.784], [9.35, 3.248, 10.415], [6.907, 6.692, 11.476], [6.589, 0.107, 14.445], [0.58, 0.2, 6.666], [7.181, 3.728, 13.019], [1.262, 1.297, 7.668], [8.175, 3.65, 8.097], [7.003, 2.709, 5.858], [6.815, 3.07, 10.514], [5.798, 8.441, 10.127], [0.353, 3.848, 6.508], [1.536, 0.612, 9.097], [5.041, 6.431, 7.576], [5.014, 2.64, 12.447], [3.737, 4.37, 6.738], [4.223, 8.792, 13.498], [5.783, 1.675, 6.167], [3.136, 2.977, 6.173], [9.517, 4.709, 12.721], [4.432, 2.27, 5.44], [4.223, 9.606, 14.913], [7.929, 3.869, 6.511], [2.634, 4.334, 10.177], [2.632, 1.077, 10.182], [6.676, 9.743, 8.125], [6.801, 7.912, 6.382], [5.627, 1.62, 7.802], [6.175, 0.134, 5.726], [5.304, 7.574, 13.486], [0.434, 5.36, 7.125], [0.163, 8.031, 6.432], [10.101, 8.446, 9.6], [0.495, 9.019, 10.85], [4.335, 4.808, 14.061], [4.662, 9.724, 12.262], [0.928, 6.899, 7.338], [2.892, 5.455, 8.916], [7.207, 5.324, 6.4], [6.592, 2.582, 12.052], [1.6, 1.827, 12.956], [2.943, 2.696, 9.9], [2.64, 8.445, 13.376], [1.488, 0.348, 21.323], [1.691, 0.11, 23.547], [10.435, 8.216, 25.557], [5.69, 6.562, 19.568], [0.163, 7.744, 20.215], [3.438, 1.527, 24.03], [10.004, 7.366, 15.761], [7.284, 8.399, 18.502], [6.94, 0.157, 25.502], [1.573, 8.946, 20.847], [10.436, 6.775, 24.034], [3.537, 6.482, 21.852], [1.455, 5.962, 19.487], [6.985, 2.714, 20.129], [5.187, 7.89, 23.743], [8.91, 6.29, 20.037], [1.886, 5.227, 21.539], [4.967, 9.055, 17.578], [5.188, 9.363, 25.132], [8.699, 5.362, 23.548], [3.438, 0.158, 25.503], [8.684, 7.888, 23.746], [6.34, 10.282, 18.994], [10.266, 0.209, 19.858], [6.476, 0.525, 16.985], [6.934, 8.216, 25.56], [5.187, 2.641, 23.74], [6.939, 5.406, 25.502], [5.188, 4.113, 25.131], [3.665, 2.474, 20.216], [4.703, 6.314, 16.145], [10.44, 5.407, 25.507], [3.438, 5.408, 25.505], [3.438, 8.218, 25.558], [8.699, 0.11, 23.548], [1.69, 5.36, 23.548], [10.44, 0.156, 25.505], [10.286, 1.963, 19.045], [8.987, 3.25, 19.912], [8.688, 2.639, 23.745], [5.215, 1.307, 19.57], [7.949, 0.94, 19.346], [5.288, 3.796, 19.943], [1.687, 7.888, 23.747], [6.755, 8.34, 15.86], [5.961, 7.143, 17.685], [3.436, 6.778, 24.032], [6.935, 6.777, 24.034], [1.688, 9.363, 25.133], [7.489, 3.204, 17.523], [7.197, 1.58, 21.79], [0.403, 3.936, 21.413], [5.192, 0.114, 23.547], [10.44, 2.966, 25.554], [8.688, 9.362, 25.132], [6.936, 2.967, 25.556], [1.69, 2.638, 23.743], [1.69, 4.112, 25.132], [9.128, 4.83, 21.409], [3.44, 2.966, 25.557], [6.706, 6.708, 21.972], [5.225, 5.323, 21.368], [6.937, 1.529, 24.032], [0.162, 6.506, 21.876], [10.308, 1.215, 22.002], [8.691, 4.112, 25.132], [8.614, 0.176, 21.307], [9.122, 8.694, 21.067], [7.426, 7.652, 20.429], [10.439, 1.525, 24.03], [5.189, 5.363, 23.546], [7.165, 4.258, 21.464], [4.398, 4.924, 15.627], [5.776, 9.756, 15.983], [8.166, 4.241, 15.273], [1.71, 7.953, 11.816], [3.599, 4.664, 11.477], [1.343, 0.395, 16.067], [3.259, 1.248, 21.756], [9.095, 0.054, 13.837], [0.497, 7.716, 16.77], [2.981, 7.499, 10.797], [0.063, 8.062, 18.195], [1.367, 0.904, 14.294], [1.867, 4.994, 17.942], [7.711, 10.446, 13.382], [7.305, 1.107, 12.363], [0.106, 1.188, 17.046], [1.721, 1.833, 19.704], [0.54, 3.911, 17.808], [3.098, 4.428, 16.235], [3.449, 3.958, 21.559], [0.865, 6.578, 12.268], [7.638, 6.318, 13.833], [2.779, 0.933, 16.733], [1.31, 9.073, 16.308], [1.655, 6.64, 16.907], [7.196, 5.673, 17.08], [7.203, 4.256, 16.524], [5.668, 4.001, 15.964], [3.038, 4.018, 18.77], [6.754, 9.552, 20.813]]}, "structure_after_r2SCAN": {"cell_angstrom": [10.5, 10.5, 31.0], "elements": "O O O O O Si Si O Si Si Si Si O O O O O O Si O O O Si O Si Si O Si Si O O O O O O Si O O O O Si O O O O Si Si Si O O O Si Si Si O O O O O O O Si O O O Si O O Si Si O O Hf O O O Hf Hf O O O O Hf O O Hf O O Hf O Hf O O O Hf O O O O O Hf Hf O O O O O O O Hf O O O O O O O Hf Hf Hf Hf O O O O O Hf O O Hf Hf O O Hf Hf O O Hf Hf O Hf Hf O O P Mo O Mo O Mo O O P O O O Mo P O O O O O O O O O O O O P O O O", "tags": "000111011101001011000011101100111010001100010100101011000010011110001111122112112121112111222211122221122222211211121122211122222212112112111221111111111111111111111111111111", "positions_angstrom": [[0.65, 7.372, 8.893], [7.923, 1.244, 9.122], [8.606, 9.774, 6.109], [2.326, 0.984, 11.707], [3.623, 10.228, 9.881], [7.2, 7.483, 10.08], [7.054, 9.508, 6.552], [7.546, 8.918, 12.649], [8.196, 2.804, 9.479], [6.964, 7.372, 12.882], [3.577, 5.791, 7.484], [4.964, 9.695, 10.639], [9.646, 9.429, 8.417], [1.666, 3.479, 5.557], [8.708, 8.056, 10.263], [0.365, 2.667, 7.655], [0.421, 2.544, 12.525], [2.857, 3.091, 13.295], [6.63, 6.561, 7.287], [2.725, 1.775, 7.179], [2.504, 6.864, 6.885], [7.392, 6.573, 8.732], [4.181, 3.786, 12.706], [1.244, 4.327, 10.701], [8.421, 4.76, 13.525], [6.426, 0.661, 8.859], [5.835, 0.522, 10.318], [10.464, 3.719, 11.501], [10.016, 9.482, 6.849], [9.395, 3.806, 5.784], [9.531, 3.092, 10.336], [6.962, 6.628, 11.429], [6.716, 0.143, 14.205], [0.58, 0.2, 6.666], [7.415, 3.622, 13.006], [1.262, 1.297, 7.668], [8.175, 3.65, 8.097], [7.003, 2.709, 5.858], [6.963, 3.134, 10.501], [5.845, 8.432, 10.113], [0.353, 3.848, 6.508], [1.536, 0.612, 9.097], [5.041, 6.431, 7.576], [5.211, 2.584, 12.375], [3.737, 4.37, 6.738], [4.359, 8.765, 13.465], [5.783, 1.675, 6.167], [3.136, 2.977, 6.173], [9.651, 4.755, 12.472], [4.432, 2.27, 5.44], [4.454, 9.589, 14.854], [7.929, 3.869, 6.511], [2.768, 4.292, 10.135], [2.702, 1.067, 10.128], [6.676, 9.743, 8.125], [6.801, 7.912, 6.382], [5.627, 1.62, 7.802], [6.175, 0.134, 5.726], [5.426, 7.542, 13.407], [0.434, 5.36, 7.125], [0.163, 8.031, 6.432], [10.132, 8.458, 9.614], [0.542, 8.991, 10.866], [4.81, 4.79, 13.884], [4.706, 9.713, 12.214], [0.928, 6.899, 7.338], [2.892, 5.455, 8.916], [7.207, 5.324, 6.4], [6.79, 2.53, 12.004], [1.822, 1.891, 12.953], [3.069, 2.666, 9.813], [2.779, 8.397, 13.366], [2.634, 0.33, 21.015], [2.792, 0.166, 23.17], [11.537, 8.271, 25.18], [6.618, 6.636, 19.297], [1.191, 7.818, 19.908], [4.54, 1.582, 23.654], [10.846, 7.61, 15.419], [8.079, 8.46, 18.081], [8.041, 0.213, 25.125], [2.665, 8.952, 20.489], [11.538, 6.831, 23.657], [4.573, 6.533, 21.45], [2.471, 6.19, 19.189], [7.986, 2.787, 19.79], [6.288, 7.946, 23.367], [9.906, 6.338, 19.676], [2.984, 5.281, 21.161], [5.494, 8.996, 17.456], [6.289, 9.419, 24.755], [9.8, 5.417, 23.171], [4.539, 0.213, 25.127], [9.786, 7.943, 23.369], [7.422, 10.409, 18.669], [11.331, 0.266, 19.594], [6.95, 0.551, 16.696], [8.035, 8.272, 25.183], [6.289, 2.697, 23.363], [8.04, 5.462, 25.126], [6.289, 4.168, 24.754], [4.748, 2.533, 19.958], [5.297, 6.272, 15.989], [11.542, 5.462, 25.13], [4.539, 5.464, 25.128], [4.54, 8.273, 25.181], [9.8, 0.166, 23.171], [2.791, 5.416, 23.171], [11.541, 0.211, 25.128], [11.496, 2.244, 19.24], [9.891, 3.415, 19.552], [9.79, 2.694, 23.368], [6.284, 1.376, 19.319], [8.98, 1.001, 19.009], [6.306, 3.893, 19.604], [2.788, 7.944, 23.37], [7.095, 8.409, 15.547], [6.672, 7.219, 17.42], [4.538, 6.833, 23.656], [8.037, 6.833, 23.657], [2.79, 9.418, 24.756], [8.081, 3.209, 17.351], [8.305, 1.633, 21.444], [1.511, 3.937, 20.639], [6.294, 0.17, 23.17], [11.541, 3.022, 25.178], [9.79, 9.417, 24.756], [8.038, 3.023, 25.18], [2.792, 2.694, 23.367], [2.792, 4.168, 24.756], [10.139, 4.9, 21.011], [4.542, 3.022, 25.18], [7.803, 6.775, 21.592], [6.289, 5.382, 21.035], [8.038, 1.584, 23.655], [1.207, 6.474, 21.511], [11.449, 1.434, 21.56], [9.793, 4.168, 24.755], [9.683, 0.201, 20.967], [10.13, 8.71, 20.75], [8.427, 7.712, 20.023], [11.541, 1.581, 23.654], [6.29, 5.418, 23.169], [8.186, 4.32, 21.154], [5.006, 4.899, 15.437], [6.064, 9.775, 15.866], [8.711, 4.203, 15.07], [1.821, 7.947, 11.809], [3.806, 4.637, 11.369], [2.199, 0.521, 16.048], [4.384, 1.269, 21.464], [9.262, -0.014, 13.658], [1.292, 7.812, 16.51], [3.091, 7.59, 10.748], [0.793, 8.049, 17.93], [1.754, 0.98, 14.304], [2.736, 5.076, 17.72], [7.873, 10.409, 13.223], [7.528, 1.059, 12.153], [1.129, 1.341, 17.133], [2.955, 1.759, 19.412], [1.412, 3.984, 17.735], [3.728, 4.355, 16.054], [4.516, 3.992, 21.317], [1.094, 6.494, 12.192], [7.785, 6.251, 13.743], [3.734, 1.076, 16.472], [2.145, 9.191, 16.268], [2.388, 6.668, 16.607], [7.821, 5.67, 16.838], [7.79, 4.241, 16.341], [6.266, 3.981, 15.747], [3.948, 4.195, 18.617], [7.825, 9.607, 20.452]]}, "run_times": ["melt and quench of 2 cells with the learned potential PET-MAD, 64 runs (174 atoms): 2,265 to 5,448 s each on 4 vCPUs (AMD EPYC, Intel Xeon).", "r²SCAN relaxation, 127 runs (174 atoms): 117 to 1,138 s each on 16 vCPUs (AMD EPYC, Intel Xeon).", "HSE06 single point, 4 runs (174 atoms): 547 to 857 s each on 16 vCPUs (AMD EPYC)."]}